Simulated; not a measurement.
{"formula": "Y4Au3Zn", "space_group": "Pmm2", "property": "relaxed structure and formation energy", "method": {"name": "r²SCAN", "program": "our DFT code", "known_error": "On alloys and other crystals with few anions or none in our tests, it missed measured formation enthalpies by 0.05 eV per atom and volumes by 1.5% on average. Its competing phases and elements may have used any of our builds. Put on one zero, their energies agreed within 0.13 meV per atom in nine of ten, but about one magnetic run in fifty ended in another state."}, "notes": ["A learned potential took the relaxation's first steps, and DFT finished it. No distortion of lower symmetry was looked for, except any that an order of spins or orbitals brings, so the crystal may be unstable against one.", "The values with spin–orbit coupling rest on a further run, with no atom moved. All the others leave it out. In our tests on six compounds, our DFT code and VASP differed by 0.01 eV per atom on average in the coupling's effect on the formation energy.", "The hull is built from a list of measured and predicted phases of these elements, in the same method. Most of those were relaxed by a learned potential and then loosely by DFT, which in a few left the potential's cell as it was.", "In our tests the cohesive energies of 22 transition metals missed by 0.4 eV per atom on average, and a compound carries its elements' errors in proportion.", "The states at the Fermi level are averaged over about 0.1 eV.", "A label such as Y1 counts that element's sites, in the structure's order.", "The formation energy is relative to hcp Y (ferromagnetic in r²SCAN, unlike the real metal; the moments lower that metal by about 40 meV per Y atom), fcc Au and hcp Zn.", "Our list of phases has no other structure of this formula, so none was compared."], "caution": "Some of these results are doubtful; see the notes after them.", "values": {"formation_energy_eV_per_atom": -0.801, "energy_above_hull_meV_per_atom": 15, "cohesive_energy_eV_per_atom": 4.33, "band_gap_eV": 0.0, "states_at_fermi_level_per_eV_per_atom": 0.84, "unenhanced_sommerfeld_coefficient_mJ_per_K2_per_mol_of_atoms": 1.98, "density_g_per_cm3": 8.86, "volume_Å3_per_atom": 23.71, "magnetic_order": "none", "formation_energy_with_spin_orbit_eV_per_atom": -0.837, "band_gap_with_spin_orbit_eV": 0.0, "states_at_fermi_level_with_spin_orbit_per_eV_per_atom": 0.74, "dimensions_of_bonding": 3, "is_polar": true, "nearest_neighbours_Å": {"Au–Zn": 2.88, "Y–Au": 2.99}, "neighbours": {"Y1": "3 Au (1 at 3.02 and 2 at 3.04 Å) and 4 Zn at 3.04 Å", "Y2": "5 Au (1 at 2.99 and 4 at 3.05 Å), 2 Zn at 3.07 Å and 8 Y (2 at 3.73, 4 at 3.82 and 2 at 3.86 Å)", "Y3": "7 Au (4 at 3.02 and 3 at 3.12 Å) and 8 Y (2 at 3.73, 4 at 3.82 and 2 at 3.83 Å)", "Y4": "6 Au (4 at 3.02 and 2 at 3.11 Å), 1 Zn at 3.12 Å and 8 Y (2 at 3.73, 2 at 3.83 and 4 at 3.85 Å)", "Au1 and Au2": "2 Au at 3.00 Å and 7 Y at 2.99 to 3.12 Å", "Au3": "2 Zn at 2.88 Å and 7 Y (2 at 3.04, 4 at 3.05 and 1 at 3.12 Å)", "Zn": "2 Au at 2.88 Å and 7 Y (4 at 3.04, 2 at 3.07 and 1 at 3.12 Å)"}, "shortest_distances_of_other_pairs_Å": {"Zn–Zn": 3.73}, "lowest_mixture_of_other_formulas": [{"formula": "YAu", "space_group": "Cmcm", "share_of_atoms": 0.625, "formation_energy_eV_per_atom": -0.957, "structure_is_from": "the Materials Project"}, {"formula": "Y2Au", "space_group": "Pnma", "share_of_atoms": 0.188, "formation_energy_eV_per_atom": -0.709, "structure_is_from": "the Materials Project"}, {"formula": "YZn2", "space_group": "Imma", "share_of_atoms": 0.188, "formation_energy_eV_per_atom": -0.453, "structure_is_by_analogy": true}], "energy_above_that_mixture_meV_per_atom": 15}, "structure": {"cell": {"a": 3.734, "b": 4.602, "c": 11.041}, "sites": [["Y", "1a", 0, 0, 0], ["Y", "1b", 0, 0.5, 0.2811], ["Y", "1c", 0.5, 0, 0.5], ["Y", "1d", 0.5, 0.5, 0.7775], ["Au", "1a", 0, 0, 0.7269], ["Au", "1b", 0, 0.5, 0.5522], ["Au", "1c", 0.5, 0, 0.2176], ["Zn", "1d", 0.5, 0.5, 0.0605]], "relaxed_in": "r²SCAN", "before_relaxation": {"source": "a calculated one from the Alexandria database", "space_group": "Pmm2", "cell": {"a": 3.739, "b": 4.665, "c": 11.058}, "sites": [["Y", "1a", 0, 0, 0], ["Y", "1b", 0, 0.5, 0.2821], ["Y", "1c", 0.5, 0, 0.5006], ["Y", "1d", 0.5, 0.5, 0.7798], ["Au", "1a", 0, 0, 0.7271], ["Au", "1b", 0, 0.5, 0.553], ["Au", "1c", 0.5, 0, 0.2194], ["Zn", "1d", 0.5, 0.5, 0.059]]}}, "notes_on_the_results": {"notes": ["In a separate calculation of its elastic constants at 0 K, a strain lowered the structure's energy, so it came out mechanically unstable. These values are for it undistorted.", "No lower state came from starting with parallel or opposed spins."]}, "run_times": {"relaxation_and_ground_state": ["The learned potential PET-MAD, first guess at the structure, which DFT may not use (8 atoms): 10 s on 4 vCPUs (AMD EPYC).", "Our DFT code, r²SCAN single point, 8 runs (8 atoms): from 13 s (168 k-points, light settings) to 39 s (168 k-points, spin-polarised, light settings) on 4 vCPUs (AMD EPYC), summing to 3.5 min.", "Our DFT code, r²SCAN single point, 4 runs (16 atoms, spin-polarised, light settings): from 22 s to 27 s (both of those: 96 k-points) on 16 vCPUs (AMD EPYC), summing to 99 s.", "Our DFT code, r²SCAN relaxation (8 atoms, 210 k-points, 5 steps): 14 s on 16 vCPUs (AMD EPYC).", "Our DFT code, r²SCAN single point with band energies (8 atoms, 252 k-points, bands at 225 k-points): 13 s on 16 vCPUs (AMD EPYC).", "Our DFT code, r²SCAN single point with density of states (8 atoms, 120 k-points, 960-point k-mesh for the density of states): 15 s on 16 vCPUs (AMD EPYC).", "Our DFT code, r²SCAN+SOC single point with density of states (8 atoms, 120 k-points, 960-point k-mesh for the density of states): 34 s on 16 vCPUs (AMD EPYC).", "Together these used 61 vCPU-minutes."]}}